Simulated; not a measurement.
{"formula": "C5H4Cl2Cu3N3", "space_group": "P2_1/m", "property": "relaxed structure and formation energy", "method": {"name": "r²SCAN+rVV10", "program": "dft", "known_error": "On molecular and organic crystals with hydrogen in our tests, none with a Hubbard U, it put 14 formation energies 0.1 eV per atom below their measured enthalpies, and made volumes 5% too small, on average. Its competing phases and elements may have used any of our builds. Put on one zero, their energies agreed within 0.13 meV per atom in nine of ten, but about one magnetic run in fifty ended in another state."}, "notes": ["The hull is built from a list of measured and predicted phases of these elements, in the same method. Most of those were relaxed by a learned potential and then loosely by DFT, which in a few left the potential's cell as it was.", "In our tests the cohesive energies of 22 transition metals missed by 0.4 eV per atom on average, and a compound carries its elements' errors in proportion.", "The formation energy leaves out zero-point energy, which matters with so much hydrogen.", "An organic compound can lie far above the hull and still keep, since its bonds change only over high barriers.", "The groups are judged by their atoms' distances, and leave out bonds to metals.", "A label such as Cu1 counts that element's sites, in the structure's order.", "The formation energy is relative to fcc Cu, graphite, N₂ molecules, H₂ molecules and Cl₂ molecules.", "Our list of phases has no other structure of this formula, so none was compared.", "r²SCAN binds monovalent Cu in halides too weakly against divalent Cu and the metal, by 0.3 to 0.5 eV for each Cu atom in our tests against measurement. So it makes the real CuCl, CuBr and CuI unstable, and halides with less Cu too stable.", "r²SCAN+rVV10 puts Cu's and Ag's filled d levels too high, so such a compound's gap is typically 0.6 to 1.1 eV too narrow, and can close."], "caution": "Some of these results are doubtful; see the notes after them.", "values": {"formation_energy_eV_per_atom": -0.109, "energy_above_hull_meV_per_atom": 220, "cohesive_energy_eV_per_atom": 4.66, "band_gap_eV": 0.9, "gap_is_direct": true, "least_direct_gap_eV": 0.9, "density_g_per_cm3": 2.97, "volume_Å3_per_atom": 12.11, "magnetic_order": "none", "covalent_groups_of_non_metals_per_formula_unit": {"CN": 1, "C4H4N2": 1}, "dimensions_of_bonding": 3, "is_polar": false, "nearest_neighbours_Å": {"C–H": 1.08, "C–N": 1.18, "Cu–N": 1.82, "Cu–C": 1.91, "Cu–Cl": 2.27}, "neighbours": {"Cu1": "1 N at 1.82 Å and 2 Cl at 2.27 Å [CuNCl₂ trigonal plane]", "Cu2": "1 C at 1.91 Å, 1 N at 2.03 Å (C–Cu–N 101°), 2 Cl at 2.35 and 2.46 Å and 1 Cu at 2.46 Å [CuCNCl₂, with angles of 94 to 141°]", "C1": "1 N at 1.18 Å and 2 Cu at 1.91 Å", "C2 and C3": "1 H at 1.08 Å, 1 N at 1.34 Å and 1 C at 1.38 Å (N–C–C 121 to 122°)", "N1": "1 C at 1.18 Å and 1 Cu at 1.82 Å (C–N–Cu 171°)", "N2": "2 C at 1.34 Å (117° apart) and 1 Cu at 2.03 Å", "H1 and H2": "1 C at 1.08 Å", "Cl": "3 Cu (1 at 2.27, 1 at 2.35 and 1 at 2.46 Å)"}, "lowest_mixture_of_other_formulas": [{"formula": "NH4Cl", "space_group": "P-43m", "share_of_atoms": 0.353, "formation_energy_eV_per_atom": -0.706, "structure_is_from": "the Materials Project"}, {"formula": "C", "share_of_atoms": 0.294}, {"formula": "Cu", "share_of_atoms": 0.132}, {"formula": "N2", "space_group": "P4_2/mnm", "share_of_atoms": 0.118, "formation_energy_eV_per_atom": -0.047, "structure_is_from": "the Materials Project"}, {"formula": "Cu3Cl4", "space_group": "I-42m", "share_of_atoms": 0.103, "formation_energy_eV_per_atom": -0.725, "structure_is_from": "OQMD"}], "energy_above_that_mixture_meV_per_atom": 220}, "measured": ["Measured at an unlisted temperature: a = 3.635 Å, b = 17.160 Å, c = 6.980 Å and β = 90.58° (Inorganic Chemistry, 2001; COD 4319098). The relaxed volume is 5.4% smaller. In the measured cell, the relaxed fractional coordinates put every atom but H within 0.10 Å of its measured place, and every H within 0.21 Å. A measured place of H is often rough, above all where it was found with X-rays, which hardly see H and put it too near the atom that it is bonded to. One C atom's nearest N in the measured crystal lies at 1.16 Å, and in the relaxed one those two lie 1.18 Å apart. Either the calculation or the measurement may be at fault, since published coordinates are often much less sure than the cell.", "Measured: volume 12.80 Å³/atom (293 K, diffraction)."], "structure": {"cell": {"a": 3.521, "b": 16.795, "c": 6.963, "beta": 90.99}, "sites": [["Cu", "2e", 0.108, 0.25, 0.372], ["Cu", "4f", 0.4373, 0.1767, 0.758], ["C", "2e", 0.3449, 0.25, 0.9609], ["C", "4f", 0.3812, 0.0024, 0.8171], ["C", "4f", 0.4187, 0.5693, 0.9138], ["N", "2e", 0.2825, 0.25, 0.1271], ["N", "4f", 0.4615, 0.072, 0.9027], ["H", "4f", 0.2836, 0.0042, 0.6686], ["H", "4f", 0.355, 0.6254, 0.8435], ["Cl", "4f", 0.0923, 0.6422, 0.4621]], "relaxed_in": "r²SCAN+rVV10", "before_relaxation": {"source": "a measured one from the Crystallography Open Database", "space_group": "P2_1/m", "cell": {"a": 3.635, "b": 17.16, "c": 6.98, "beta": 90.58}, "sites": [["Cu", "2e", 0.1077, 0.25, 0.3664], ["Cu", "4f", 0.4565, 0.1761, 0.7492], ["C", "2e", 0.3496, 0.25, 0.9555], ["C", "4f", 0.3951, 0.0026, 0.8193], ["C", "4f", 0.4251, 0.5666, 0.9161], ["N", "2e", 0.2759, 0.25, 0.1161], ["N", "4f", 0.474, 0.0705, 0.9031], ["H", "4f", 0.3145, 0.0026, 0.6879], ["H", "4f", 0.3681, 0.6141, 0.8493], ["Cl", "4f", 0.0708, 0.6422, 0.4653]]}}, "notes_on_the_results": {"notes": ["DFT reaches this structure both by itself and after a learned potential has taken the relaxation's first steps. No distortion of lower symmetry was looked for, except any that an order of spins or orbitals brings, so the crystal may be unstable against one.", "Its volume ends 5% smaller than in the measured structure from which it began.", "Through its 1 N and 2 Cl, each Cu shares corners with 4 Cu (Cu–Cl–Cu 84 to 111°). That count leaves out C.", "No moments survive from a start with parallel spins.", "The band gap is direct, at the zone-boundary point k = (0.5, 0, −0.5). Here k is in the reciprocal axes of the conventional cell."]}, "run_times": {"relaxation_and_ground_state": ["The learned potential PET-MAD, first guess at the structure, which DFT may not use (34 atoms): 38 s on 4 vCPUs (AMD EPYC).", "r²SCAN+rVV10 single point, 5 runs (34 atoms): from 12 s (20 k-points, spin-polarised) to 22 s (128 k-points) on 16 vCPUs (AMD EPYC), summing to 88 s.", "r²SCAN+rVV10 relaxation, 3 runs (34 atoms): from 11 s (24 k-points, 2 steps) to 27 s (48 k-points, 9 steps) on 16 vCPUs (AMD EPYC), summing to 50 s.", "r²SCAN+rVV10 single point with band energies, 3 runs (34 atoms, 72 k-points): from 12 s (bands at 17 k-points) to 36 s (bands at 143 k-points) on 16 vCPUs (AMD EPYC), summing to 63 s.", "Together these used 56 vCPU-minutes."]}}